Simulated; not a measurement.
{"formula": "BaSiN2", "space_group": "Cmce", "property": "point defect", "of": {"defect": "Ba vacancy"}, "method": {"name": "HSE06 supercell at one k-point, with the atoms held where r²SCAN left them after a search in PBEsol, and corrected for its size", "program": "VASP 6.6.1, with our DFT code for the band gap and the permittivities, and pydefect 0.10.1 for the correction", "known_error": "This sort of defect wasn't checked systematically, but donors' levels deeper than 0.1 eV were 0.3 eV from measured ones on average, and anion vacancies' 0.5 eV; it binds localised holes less deeply than our study in r²SCAN, by up to 2 eV in the widest gaps."}, "notes": ["Charges from +2 to −2 were calculated, in a supercell of 64 atoms whose images lie 9.9 Å apart. There, at one mean-value k-point, away from Γ, VASP relaxed 21 defect structures with PBEsol, and then, with r²SCAN, the best at each charge that the defect held. A relaxation stops, often at its first step in the second functional, once it is predicted to gain under 4 meV more in the first or 8 meV in the second, and that gain is counted. One that runs out of steps may have up to 50 meV left. The size correction (after Kumagai and Oba) uses a static permittivity of 14.2 to 15.8 by axis.", "At a charge of 0 or above, the vacancy's holes can bond the anions around it in many ways. So further starting structures brought those anions together, or moved one towards the empty site. The most promising new structures, if any, were also relaxed in r²SCAN, and count where it finds them clearly lower. A still lower one isn't ruled out.", "The remaining notes are on the crystal's structure and ground state.", "The gap in r²SCAN is typically 20 to 30% too narrow, by our tests."], "caution": "Some of these results are doubtful; see the notes after them.", "values": {"host_band_gap_eV": 4.12, "stable_charges": [0, -1, -2], "further_charges_may_be_stable": true, "transition_levels": [{"charges": "0/-1", "above_valence_band_eV": null, "below_conduction_band_eV": null}, {"charges": "-1/-2", "above_valence_band_eV": 0.49, "below_conduction_band_eV": 3.63}]}, "structure": {"cell": {"a": 5.612, "b": 11.447, "c": 7.594}, "sites": [["Ba", "8f", 0, 0.1639, 0.0639], ["Si", "8f", 0, 0.0487, 0.6402], ["N", "8e", 0.25, 0.4045, 0.25], ["N", "8f", 0, 0.1012, 0.4201]], "relaxed_in": "r²SCAN", "starting_structure": "a measured one from the Crystallography Open Database"}, "ground_state": {"method": "r²SCAN", "program": "our DFT code", "energy_above_hull_meV_per_atom": 0, "magnetic_order": "none"}, "notes_on_the_results": {"notes": ["VASP then ran HSE06 on three of the defect's structures and on the perfect cell, with the atoms held. Those are the states that were stable in r²SCAN or might become so, and the hybrid hasn't tested any other charge. The valence-band top is the perfect cell's highest level, moved by r²SCAN's step from its k-point to the true top, and the gap of 4.1 eV is HSE06's by our DFT code.", "As the Fermi level rises through the gap, the defect's charge goes from 0 to −1, then −2. (0/−1) isn't settled: at a charge of 0, a further hole may well be held like the one before it, but this method can't show by how much. (−1/−2) lies 0.49 eV above the valence-band top and 3.63 eV below the conduction-band bottom. It isn't known whether the defect can turn positive.", "Counting from the valence-band top, the study from r²SCAN's energies, in the same gap, has (0/−1) not settled; (−1/−2) at 0.70 eV. That study's energy at a charge of −1 isn't plain r²SCAN's, whose self-interaction tends to spread a carrier. The trapped hole's energy is taken from its orbital, as calculated in the same structure without that carrier.", "At a charge of −2, its 8 nearest N (at first 2.80 to 3.40 Å away) move about 0.1 Å outwards, and its 2 nearest Si (at first 3.31 to 3.34 Å away) move by under 0.05 Å on average. At a charge of −1, with one unpaired electron and 37% of the atoms' spin on one N, its 8 nearest N (at first 2.80 to 3.40 Å away) move by up to 0.2 Å outwards, and its 2 nearest Si (at first 3.31 to 3.34 Å away) move by under 0.05 Å on average.", "At a charge of −1 a carrier has a wide orbital, which in so small a cell gains up to 0.13 eV too much by exchange with itself, so it may be bound that much less. With self-interaction taken out, the study in r²SCAN traps a hole 0.70 eV from the valence-band top, at a charge of −1. Methods can differ by half an eV or more on such a carrier, even on one structure.", "HSE06 often makes so wide a gap too narrow, by a few tenths of an eV or, in the widest, by over 2 eV, so levels may lie further from one edge or both than is given, and one just inside the true gap may be missed."]}, "run_times": {"this_property": ["Our DFT code, r²SCAN single point (16 atoms, 45 k-points): 7 s on 4 vCPUs (AMD EPYC).", "Our DFT code, HSE06 single point with band energies (16 atoms, 32 k-points, bands at 4 k-points): 44 s on 16 vCPUs (AMD EPYC).", "Our DFT code, r²SCAN single point with band energies (16 atoms, 90 k-points, bands at 4 k-points): 12 s on 4 vCPUs (AMD EPYC).", "Our DFT code, r²SCAN DFPT Γ-point phonons, permittivity and Born charges with their ground state (16 atoms, 45 k-points, further k-points of its own for the field's response): 33 s on 16 vCPUs (AMD EPYC).", "pydefect, finite-size charge corrections, 23 runs: 2 to 7 s each on 4 vCPUs (AMD EPYC), summing to 70 s.", "Its runs, timed or not, include those on the perfect crystal, and the semilocal search for the defect's structures."]}}